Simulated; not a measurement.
{"formula": "KLiPa2S6", "space_group": "R3", "property": "spin–orbit splittings at the band edges", "method": {"name": "r²SCAN with spin–orbit coupling", "program": "dft", "known_error": "In our tests on 11 semiconductors with no atom heavier than tellurium, r²SCAN's split-off energies were typically 5% under the measured ones (in Carrier and Wei, arXiv:cond-mat/0403409), while its gaps are usually too narrow, and its spin splittings have had only one test against measurement (Sakano et al., arXiv:1205.3005)."}, "notes": ["The bands, and so the gap, were made self-consistent with spin–orbit coupling, with no atom moved.", "Coordinates of k are in the reciprocal axes of the conventional cell.", "The remaining notes are on the crystal's structure and ground state.", "Few compounds of Pa have been made, so a missing competing phase is likelier than usual.", "The gap in r²SCAN+rVV10 is typically 20 to 30% too narrow, by our tests.", "With spin–orbit coupling a gap in r²SCAN+rVV10 is usually too narrow, so it needn't be nearer the real one than the gap without."], "values": {"r²SCAN_gap_without_the_coupling_eV": 1.85, "r²SCAN_gap_with_the_coupling_eV": 1.56, "valence_top_at": "near k = (0.09, 0.01, 0.39)", "conduction_bottom_at": "near k = (0, 0, 0.88)", "valence_spin_splitting_meV": 37, "conduction_spin_splitting_meV": 160}, "structure": {"cell": {"a": 6.994, "c": 18.066}, "sites": [["K", "3a", 0, 0, 0], ["Li", "3a", 0, 0, 0.4478], ["Pa", "3a", 0, 0, 0.2512], ["Pa", "3a", 0, 0, 0.7618], ["S", "9b", 0.0018, 0.3654, 0.5077], ["S", "9b", 0.0075, 0.5703, 0.0099]], "relaxed_in": "r²SCAN+rVV10", "starting_structure": "a calculated one from the Alexandria database"}, "ground_state": {"method": "r²SCAN+rVV10", "program": "dft", "energy_above_hull_meV_per_atom": 73, "magnetic_order": "none"}, "notes_on_the_results": {"notes": ["Without the coupling, neither edge is a threefold level that lies clear of the other bands, so no split-off energy is given.", "Spins at the valence edge: the band's two branches lie 37 meV apart. The edge lies 0.166 Å⁻¹ from Γ, where time reversal makes them meet, and 34 meV higher than the band there. The mean of the two branches is higher at the edge too, and without the coupling the edge already lies 0.14 Å⁻¹ from Γ. So it has been moved by something besides the splitting, and no linear coefficient describes it. Close to Γ the band's branches part by 2αk, with α of 0.46 eV Å along [0 0 1] and next to nothing across it, which doesn't count as the edge's.", "Spins at the conduction edge: the next level's spin isn't opposed to the edge's. The edge and the nearest level with an opposed spin lie 159 meV apart, with their spins along [0 0 1]. The edge is a valley away from the k-points at which time reversal makes them meet, so it has no linear coefficient. Of such points the band comes nearest to the edge at Γ, 44 meV higher, near which its branches part by 2αk, with α of 0.09 eV Å roughly across [0 0 1] and under 0.05 along it."]}, "run_times": {"this_property": ["r²SCAN single point, 2 runs (10 atoms): 13 s (50 k-points) and 21 s (162 k-points) on 4 vCPUs (Intel Xeon).", "r²SCAN single point with band energies, 3 runs (10 atoms, 50 k-points): from 23 s (bands at 30 k-points) to 35 s (bands at 52 k-points) on 4 vCPUs (Intel Xeon), summing to 83 s.", "r²SCAN+SOC single point with band energies (10 atoms, 50 k-points, with a search for the band edges over many further k-points): 45 s on 16 vCPUs (Intel Xeon).", "Together these used 20 vCPU-minutes."]}}